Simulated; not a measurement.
{"formula": "Cu2ZnSiS4", "space_group": "Pc", "property": "point defect", "of": {"defect": "Al on Si's site"}, "method": {"name": "r²SCAN supercell at one k-point, searched from several starting structures in PBEsol, corrected for its size, and set against HSE06's band edges", "program": "VASP 6.6.1, with our DFT code for the band edges and the permittivity, and pydefect 0.10.1 for the correction", "known_error": "Twenty-four acceptors' levels were 0.26 eV from measured ones on average, and mostly too deep; formation energies were 0.5 eV off for Schottky and Frenkel pairs, nearly all in halides, and a like calculation of neutral oxygen vacancies was 0.8 eV off."}, "notes": ["Charges from +1 to −1 were calculated, in a supercell of 64 atoms whose images lie 11.5 Å apart. There, at one mean-value k-point, away from Γ, VASP relaxed six defect structures with PBEsol, and then, with r²SCAN, the best at each charge that the defect held. A relaxation stops, often at its first step in the second functional, once it is predicted to gain under 4 meV more in the first or 8 meV in the second, and that gain is counted. One that runs out of steps may have up to 50 meV left. The size correction (after Kumagai and Oba) uses a static permittivity of 8.5 to 9.0 by axis.", "The remaining notes are on the crystal's structure and ground state.", "r²SCAN puts Cu's and Ag's filled d levels too high, so such a compound's gap is typically 0.6 to 1.1 eV too narrow, and can close."], "caution": "Some of these results are doubtful; see the notes after them.", "structure": {"cell": {"a": 6.112, "b": 6.368, "c": 9.575, "beta": 129.64}, "sites": [["Cu", "2a", 0, 0.1542, 0], ["Cu", "2a", 0.2458, 0.329, 0.7508], ["Zn", "2a", 0.747, 0.3254, 0.2467], ["Si", "2a", 0.5033, 0.1732, 0.499], ["S", "2a", 0.1566, 0.175, 0.5034], ["S", "2a", 0.3762, 0.3297, 0.2586], ["S", "2a", 0.6209, 0.1424, 0.9947], ["S", "2a", 0.8625, 0.3263, 0.7397]], "relaxed_in": "r²SCAN", "starting_structure": "a calculated one from the Materials Project"}, "values": {"host_band_gap_eV": 3.05, "stable_charges": [0, -1], "transition_levels": [{"charges": "0/-1", "above_valence_band_eV": 0.17, "below_conduction_band_eV": 2.88, "kind": "shallow acceptor"}], "formation_energy_with_fermi_level_at_valence_band_top_eV": {"0": 1.18, "-1": 1.35}, "formation_energy_with_fermi_level_in_mid_gap_eV": -0.18, "growth_for_these_energies": {"favours_the_defect": "most", "chemical_potentials_from_elements_at_0_K_eV": {"Al": -2.63, "Si": -1.4}, "in_equilibrium_with": ["solid ZnS from the Materials Project", "solid CuAlS₂ from the Materials Project", "solid Cu₃SiS₄ from Alexandria"]}}, "ground_state": {"method": "r²SCAN", "program": "our DFT code", "energy_above_hull_meV_per_atom": 0, "magnetic_order": "none"}, "notes_on_the_results": {"notes": ["Aligned by the mean electrostatic potential, HSE06's valence-band top lies 0.75 eV below r²SCAN's, and its conduction-band bottom 0.15 eV above r²SCAN's, whose gap is 2.15 eV with the supercell's settings. Unless it is said below, a deep level stays put while those edges move, so its depth changes by that edge's shift.", "The level (0/−1) is shallow: no deeper state of its hole was found by a search that began in PBEsol, and a hydrogen-like model with a calculated band mass of 0.95 free-electron masses binds it by roughly 0.17 eV.", "At a charge of −1, it has 4 S at 2.23 Å, where Si had 4 S at 2.15 Å.", "With the Fermi level less than 1.70 eV below the conduction-band bottom its energy is below zero, so it would form until it had pushed the Fermi level back.", "Only the nearest neighbours are listed, so longer bonds may be left out. HSE06 often makes so wide a gap too narrow, by a few tenths of an eV or, in the widest, by over 2 eV, so levels may lie further from one edge or both than is given, and one just inside the true gap may be missed. The edges' error also passes into the formation energies of charged states, and of those with a shallow or localised carrier."]}, "run_times": {"this_property": ["Our DFT code, r²SCAN single point (16 atoms, 36 k-points): 18 s on 4 vCPUs (Intel Xeon Platinum 8488C).", "Our DFT code, HSE06 single point with band energies (16 atoms, 36 k-points, bands at 3 k-points): 1.7 min on 16 vCPUs (AMD EPYC).", "Our DFT code, r²SCAN single point with band energies (16 atoms, 64 k-points, bands at 4 k-points): 24 s on 4 vCPUs (AMD EPYC).", "Our DFT code, r²SCAN DFPT Γ-point phonons, permittivity and Born charges with their ground state (16 atoms, 54 k-points, further k-points of its own for the field's response): 7.7 min on 4 vCPUs (Intel Xeon Platinum 8259CL).", "pydefect, finite-size charge corrections, 5 runs: 2 s each on 4 vCPUs (AMD EPYC), summing to 10 s.", "Its runs, timed or not, include those on the perfect crystal, and any on an element, but not those behind its hull of competing phases."]}}